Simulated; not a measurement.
{"formula": "Fe2Ni6Ga", "space_group": "C2/m", "property": "magnetocrystalline anisotropy and orbital moments", "method": {"name": "r²SCAN with spin–orbit coupling, in the projected form, by second variation, summed by tetrahedra", "program": "dft", "known_error": "On 20 ferromagnetic metals in our tests, given their measured structures and orders, it had the measured easy direction for 16 and the anisotropy constant within a factor of two for 10, but another order can reverse its sign. r²SCAN has no unique form for spins that can tilt. On 60 random magnets with small cells, in the DFT code but with smearing, older PAW data and coarser k-meshes, the spin–orbit part in its multicollinear form, which we trust less, differed from the projected form's by a median of 21%, and had the other sign for 6. In the projected form, second variation came within 10% of self-consistent runs for 56 of the 58 of those that had both."}, "notes": ["The anisotropy field is 2K/M, the magnetic hardness is √(K/μ₀M²), and the bound on the energy product is for a coercivity as large as that field.", "The anisotropy is for 0 K, and includes the dipolar energy. We haven't tested the orbital moments against measurements.", "An element's sites are numbered as they come in the structure.", "The remaining notes are on the crystal's structure and ground state.", "r²SCAN puts the magnetic metals Cr, Fe and Co too low in energy beside many of their compounds, so one that has been made can seem unstable, most of all where that element is among its competing phases.", "r²SCAN can give a metal moments that are too large, or that the real one lacks, and can choose the wrong order."], "structure": {"cell": {"a": 7.771, "b": 3.593, "c": 7.463, "beta": 106.08}, "sites": [["Fe", "4i", 0.3197, 0, 0.7645], ["Ni", "4i", 0.0048, 0, 0.3344], ["Ni", "4i", 0.3359, 0, 0.447], ["Ni", "4i", 0.3387, 0, 0.1115], ["Ga", "2a", 0, 0, 0]], "relaxed_in": "r²SCAN", "starting_structure": "a calculated one from the Alexandria database"}, "values": {"anisotropy_constant_MJ_per_m3": 0.32, "anisotropy_energy_meV_per_magnetic_atom": 0.025, "easy_axis": "b", "hard_axis": "[−0.37 0 1]", "direction_is_clear_of_the_k_point_error": true, "anisotropy_field_T": 0.73, "magnetic_hardness_parameter": 0.57, "bound_on_the_energy_product_kJ_per_m3": 249, "spin_magnetisation_T": 1.12, "orbital_moments_μB": {"spins along b": {"Fe": 0.054, "Ni1": 0.041, "Ni2": 0.046, "Ni3": 0.03}, "spins along [1 0 0.62]": {"Fe": 0.055, "Ni1": 0.044, "Ni2": 0.047, "Ni3": 0.031}}}, "ground_state": {"method": "r²SCAN", "program": "dft", "energy_above_hull_meV_per_atom": 45, "magnetic_order": "ferromagnetic"}, "notes_on_the_results": {"notes": ["Spin–orbit coupling is added to the collinear state by second variation. In r²SCAN the spin moments within atomic spheres are Fe 3.06, Ni1 0.69, Ni2 0.77, Ni3 0.60, Ga −0.04 μB. The magnetic atoms are taken to be those of Fe, Ni1, Ni2 and Ni3.", "The easiest direction is b. Spins along [1 0 0.62] cost 0.0253 meV per magnetic atom more, and along [−0.37 0 1], the hardest, 0.0332. The barrier between the first two is K = 0.324 MJ/m³, to within about 0.020 from the k-points and how they are summed.", "In meV per magnetic atom, the energy along [1 0 0.62] less that along b is made of +0.0225 from spin–orbit coupling in second variation with smearing, +0.0017 from removing the smearing and +0.0012 from the dipolar fields between the atoms (without a sample's shape). Half the change in each element's spin–orbit energy is Fe +0.0059, Ni +0.0176, Ga −0.0008. That splits what two elements cause together equally between them, and would add up to the first part if second order were exact.", "Orbital moments are means over a site's atoms, projected on orthogonalised (Löwdin) atomic orbitals, in second variation, and positive where parallel to the atom's spin.", "The dipolar part is summed over the spin density of the run without spin–orbit coupling. It leaves out each atom's field on itself, taking an atom to be all the points that lie nearest to it. With touching spheres as the atoms, it would be +0.0011 meV per magnetic atom, in place of +0.0012.", "In its projected form, r²SCAN sees the spin density only along the direction that is being tested, so a tilt of the spins away from that direction has no exchange field.", "The finest k-mesh has 4,320 points. The directions' energies are summed on it by tetrahedra, which have no smearing but converge more slowly with the k-mesh. The density, the spin and orbital moments and the elements' shares have a Gaussian smearing of 0.1 eV. The PAW data and the cutoff, of 561 eV, are the defaults of the DFT code."]}, "run_times": {"this_property": ["r²SCAN single point (9 atoms, 540 k-points, spin-polarised): 52 s on 8 vCPUs (Intel Xeon).", "NumPy and SciPy, dipolar sum over the spin density: 6 s on 8 vCPUs (Intel Xeon).", "r²SCAN single point with force-theorem magnetic anisotropy, continued from the converged state (9 atoms, 540 k-points, 4,320-point k-mesh for the non-self-consistent bands, spin-polarised): 11 min on 8 vCPUs (Intel Xeon).", "Together these used 98 vCPU-minutes."]}}